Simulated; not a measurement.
{"formula": "YbHAt", "space_group": "P4/nmm", "property": "band gap", "method": {"name": "HSE06, without phonons or spin–orbit coupling, but for the values that name the coupling", "program": "dft", "known_error": "In our tests on two compounds of divalent ytterbium, HSE06's gap without spin–orbit coupling was 0.3 and 0.85 eV narrower than the measured one."}, "notes": ["The change that spin–orbit coupling makes to the gap is from HSE06 made self-consistent with it.", "HSE06 puts ytterbium's filled 4f levels too high, so a gap that starts from them is too narrow, and far too narrow with the coupling.", "The remaining notes are on the crystal's structure and ground state.", "Nearly all the compounds of At from which the hull is built are copies of like elements' compounds, so a missing competing phase is likelier than usual.", "r²SCAN puts ytterbium's filled 4f states too high, so the real gap may be much wider than r²SCAN's.", "The ground state's two gaps alone don't show whether spin–orbit coupling has inverted the bands."], "caution": "The crystal's structure or ground state is in some doubt; see the notes after the results.", "values": {"band_gap_eV": 2.2, "gap_type": "indirect", "valence_top_at": "Z", "conduction_bottom_at": "M", "least_direct_gap_eV": 2.37, "least_direct_gap_at": "M", "band_gap_with_spin_orbit_eV": 1.63, "least_direct_gap_with_spin_orbit_eV": 1.75}, "structure": {"origin_choice": 2, "cell": {"a": 4.013, "c": 8.939}, "sites": [["Yb", "2c", 0.25, 0.25, 0.1262], ["H", "2a", 0.75, 0.25, 0], ["At", "2c", 0.25, 0.25, 0.6839]], "relaxed_in": "r²SCAN+rVV10", "starting_structure": "a guess, made by putting other elements into another crystal's structure, with its cell estimated from like compounds, by learned potentials and a fit to DFT's volumes"}, "ground_state": {"method": "r²SCAN+rVV10", "program": "dft", "energy_above_hull_meV_per_atom": 0, "band_gap_eV": 0.43, "band_gap_with_spin_orbit_eV": 0.13, "magnetic_order": "none"}, "notes_on_the_results": {"notes": ["The remaining notes are on the crystal's structure and ground state.", "One compound that might be among its lowest competing phases, Yb₆At₁₃ (structure by analogy, space group P-1, with 38 atoms in its primitive cell), went uncalculated, so the energy above the hull may be too low.", "r²SCAN binds trivalent Yb too weakly, by about 0.6 eV for each Yb atom beyond its usual error, and divalent YbCl₂ by 0.4, in our tests against measurement. Spin–orbit coupling, left out unless a result names it, is strong in At. In our r²SCAN tests it raised four astatides' formation energies by 0.2 eV per At atom, lowered KAtF₄'s by as much, and narrowed the astatides' gaps by up to 0.9 eV."]}, "run_times": {"this_property": ["HSE06 single point with band energies (6 atoms, 147 k-points, bands at 7 k-points): 2.5 min on 16 vCPUs (Intel Xeon).", "HSE06+SOC single point with band energies (6 atoms, 147 k-points, bands at 3 k-points): 10 min on 16 vCPUs (Intel Xeon).", "Together these used 3.4 vCPU-hours."]}}